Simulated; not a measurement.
{"formula": "InGeF3", "space_group": "P2_1", "property": "effective masses", "method": {"name": "r²SCAN+rVV10 without spin–orbit coupling or phonons, as the bare bands' conductivity masses, averaged over each edge's carriers at 300 K", "program": "The DFT code and BoltzTraP2 26.3.1", "known_error": "In our tests against HSE06 with spin–orbit coupling, r²SCAN's mean masses were 8% off for the electrons of 12 semiconductors and 13% off for the holes of nine, which were mostly too light."}, "notes": ["The layers lie in the ab plane.", "A carrier's mass is the harmonic mean over directions.", "The distance to the next band is the least at one k-point, among the states within 0.1 eV of the edge.", "Spin–orbit coupling on its heavy atoms can change the masses markedly.", "Coordinates of k are in the reciprocal axes of the conventional cell.", "The remaining notes are on the crystal's structure and ground state.", "The gap of a halide in r²SCAN+rVV10 is typically 25 to 35% too narrow, by our tests."], "caution": "The crystal's structure or ground state is in some doubt; see the notes after the results.", "structure": {"cell": {"a": 4.71, "b": 8.016, "c": 4.832, "beta": 100.68}, "sites": [["In", "2a", 0.032, 0, 0.4898], ["Ge", "2a", 0.4434, 0.2398, 0.9621], ["F", "2a", 0.4152, 0.0698, 1.2183], ["F", "2a", 0.1587, 0.7273, 0.9549], ["F", "2a", 0.4455, 0.3932, 1.2447]], "relaxed_in": "r²SCAN+rVV10", "starting_structure": "a calculated one from the Alexandria database"}, "values": {"electron_mass_mₑ": 0.53, "electron_masses_by_direction_mₑ": {"along b": 0.32, "at 18° from the normal to the bc plane": 0.59, "at 18° from c": 1.1}, "electron_mass_within_layers_mₑ": 0.43, "electron_density_of_states_mass_mₑ": 0.58, "effective_density_of_conduction_states_at_300_K_per_cm3": 1.1e+19, "conduction_bottom_at": "zone-boundary point k = (0.5, 0, 0)", "distance_to_the_next_conduction_band_eV": 1.03, "hole_mass_mₑ": 1.6, "hole_masses_by_direction_mₑ": {"along [101]": 0.75, "along b": 2.4, "at 2° from [10−1]": 6.4}, "hole_mass_within_layers_mₑ": 2.0, "hole_density_of_states_mass_mₑ": 2.2, "effective_density_of_valence_states_at_300_K_per_cm3": 8.4e+19, "valence_top_at": "Γ", "distance_to_the_next_valence_band_eV": 0.6}, "ground_state": {"method": "r²SCAN+rVV10", "program": "dft", "energy_above_hull_meV_per_atom": 220, "magnetic_order": "none"}, "notes_on_the_results": {"notes": ["The remaining notes are on the crystal's structure and ground state.", "The crystal's relaxation moved far from the starting structure.", "Another structure of this formula, one built by analogy in space group P2_1/m, lies 12 meV per atom below the crystal."]}, "run_times": {"this_property": ["r²SCAN+rVV10 single point with band energies, 5 runs (10 atoms, 63 k-points): from 10 s (bands at 100 k-points) to 45 s (bands at 320 k-points) on 16 vCPUs, summing to 1.9 min.", "BoltzTraP2, band interpolation and Boltzmann transport (10 atoms, 3 bands, 609 irreducible k-points): 8 s on 4 vCPUs (AMD EPYC).", "Together these used 30 vCPU-minutes."]}}